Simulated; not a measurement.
{"formula": "LaAsTe", "space_group": "P4/nmm", "property": "optical response and colour of a metal", "method": {"name": "r²SCAN+rVV10", "program": "dft", "known_error": "In our tests on 21 metals, its reflectance near 633 nm missed the measured one by 4 percentage points in the median, but by 19 to 28 in copper, TiN and AuAl₂, and in an earlier test by 38 in VN."}, "notes": ["The spectrum is that of independent particles, without local fields or spin–orbit coupling. The free electrons' damping isn't calculated, but taken as 0.1 eV. The transitions between bands are smeared by 0.1 eV, and their lifetimes, which would smooth peaks and dips, are left out.", "A reflectance is a flat surface's at normal incidence, and the colour is that of its mirror reflection in daylight. They and ε are means over polarisations. The film is free-standing and has that mean ε, and the sunlight is AM1.5G. The sphere is far smaller than the wavelength, and a value for a range is a mean over photon energy. The dip is the lowest clear local minimum from 390 to 750 nm, and its place is only rough.", "r²SCAN+rVV10 misplaces the f levels of La, so the transitions from or to them are unreliable.", "The lowest plasmon is taken as the first energy at which ε₁ rises through zero with an ε₂ under 2, or under 5 if that zero is sharp. The strongest peak of energy loss can lie far higher."], "structure": {"origin_choice": 2, "cell": {"a": 4.244, "c": 9.403}, "sites": [["La", "2c", 0.25, 0.25, 0.2572], ["As", "2a", 0.75, 0.25, 0], ["Te", "2c", 0.25, 0.25, 0.6255]], "relaxed_in": "r²SCAN+rVV10", "starting_structure": "a calculated one from the Alexandria database"}, "values": {"unscreened_plasma_energy_of_free_electrons_eV": 4.68, "least_unscreened_plasma_energy_over_polarisations_eV": 2.25, "polarisation_of_plasmon_and_onset": "across c", "lowest_plasmon_eV": 2.14, "interband_onset_eV": null, "width_of_clear_window_above_plasmon_eV": 0.0, "reflectance_percent": {"450 nm": 26, "550 nm": 20, "633 nm": 41, "650 nm": 43}, "permittivity_at_633_nm": {"ε1": 1.3, "ε2": 4.2}, "dip_in_reflectance": {"wavelength_nm": 540, "reflectance_percent": 20}, "interband_ε2": {"0.5 eV": 28, "0.75 eV": 25, "1 eV": 10, "1.25 eV": 6.2, "1.5 eV": 4.5, "2 eV": 3.8, "3 eV": 7.0, "5 eV": 8.9}, "colour_CIELAB": {"L*": 57, "a*": 19, "b*": -3, "C*": 19}, "sunlight_absorbed_by_an_opaque_piece_percent": 51, "daylight_through_a_10_nm_film_percent": 66, "width_of_hyperbolic_range_eV": 0.52, "absorption_of_a_small_sphere_in_water_um2_per_um3": {"400 to 700 nm": 18, "700 to 1350 nm": 9.2}, "mean_interband_ε2_from_800_to_2500_nm": 14}, "ground_state": {"method": "r²SCAN+rVV10", "program": "dft", "energy_above_hull_meV_per_atom": 89, "magnetic_order": "none"}, "notes_on_the_results": {"notes": ["The free electrons' plasma energy is 4.68 eV (5.5 across c and 2.3 along c). The plasmon is given for light polarised across c, where the crystal conducts best. With the transitions between bands, the lowest plasmon lies at 2.14 eV, where that polarisation's ε₁ rises through zero and ε₂, with the free electrons' part, is 2.9. With such a loss a zero counts only if its width is under a fifth of its energy, and this one's width is 0.40 eV. By axis, the lowest plasmons are: 2.14 eV across c and none under 8 eV (a zero at 0.55 eV is too damped) along c.", "Up to 8 eV, the mean ε₂ of the transitions between bands has local peaks of 28 at 0.6 eV, 13 at 4.1 eV and 11 at 5.4 eV. For light polarised across c, the ε₂ of the transitions between bands is already over 1 at 0.3 eV, the lowest energy that is looked at, so no onset is given. It is over 1 at the plasmon, so no clear window, in which it would stay under 1, opens there.", "At 633 nm, by axis, ε is −2.5 + 3.7i across c and 8.9 + 5.2i along c. Depending on the polarisation, it reflects 47% across c and 29% along c, a contrast of 17 points by the unrounded values.", "Between 0.5 and 5 eV, a small sphere of it in water absorbs with its most prominent peak at 1.96 eV, where its cross-section for each volume is 37 μm² per μm³ and ε is −2.4 + 3.7i for the polarisation that absorbs most. By 5 eV that cross-section has risen further, to 45. The sphere's plasmon needs ε₁ near −3.5 and a small ε₂.", "From 1.27 eV to 1.79 eV the crystal is hyperbolic: ε₁ is negative for one polarisation and positive for another, and in both larger in size than ε₂. The loss matters least at 1.52 eV, where ε is −9.7 + 5.2i across c and 8.0 + 4.6i along c. Its lower end is set by the positive ε₁, and just beyond it ε is 5.4 + 5.5i along c. Its upper end is set by the negative ε₁, and just beyond it ε is −4.3 + 4.4i across c.", "The remaining notes are on the crystal's structure and ground state.", "The crystal lies 89 meV per atom above another structure of this formula, a measured one (COD 4321149) in space group Pnma."]}, "run_times": {"this_property": ["r²SCAN+rVV10 single point with independent-particle optics (6 atoms, 384 k-points, 192-point k-mesh for the optics, 115 bands, k·p interpolation between the k-points): 69 s on 4 vCPUs (AMD EPYC)."]}}